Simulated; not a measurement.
{"formula": "BaNiO2", "space_group": "Cmcm", "property": "Bader charges", "method": {"name": "r²SCAN+U (U = 2.4 eV on Ni), with Bader's analysis of the density", "program": "our DFT code", "known_error": "In our tests on over 100 crystals, our DFT code's and VASP's mean charges of an element differed by 0.01 e in the median, and by about 0.3 e at most, in perchlorates, where our DFT code's match a calculation with all the electrons."}, "notes": ["A Bader charge is not an oxidation state: in a salt it's usually smaller, and in an alloy it also counts how the atoms share the space.", "Our own script averages the atoms' charges, and gives any maximum of the density on a bond between two like atoms of a non-metal or metalloid to those atoms.", "The remaining notes are on the crystal's structure and ground state.", "In a compound of low-spin Fe, Co or Ni without moments, the gap in r²SCAN+U can be too wide as well as too narrow."], "structure": {"cell": {"a": 5.73, "b": 9.231, "c": 4.749}, "sites": [["Ba", "4c", 0, 0.3456, 0.25], ["Ni", "4a", 0, 0, 0], ["O", "8g", 0.2196, 0.0804, 0.25]], "relaxed_in": "r²SCAN+U (U = 2.4 eV on Ni)", "starting_structure": "a calculated one from the Materials Project"}, "values": {"mean_charges_e": {"Ba": 1.57, "Ni": 0.86, "O": -1.22}, "mean_basin_volumes_Å3": {"Ba": 24.0, "Ni": 12.3, "O": 13.2}}, "ground_state": {"method": "r²SCAN+U", "program": "our DFT code", "energy_above_hull_meV_per_atom": 22, "magnetic_order": "none"}, "run_times": {"this_property": ["Our DFT code, r²SCAN+U single point with Bader charges (8 atoms, 300 k-points): 10 s on 4 vCPUs (AMD EPYC)."]}}